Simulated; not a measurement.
{"formula": "ScAlV2O6", "space_group": "P1", "property": "refractive index and optical absorption", "method": {"name": "r²SCAN+U by independent particles, moved to HSE06's gap, without excitons, local fields, phonons or spin–orbit coupling", "program": "dft", "known_error": "We have no test on magnets, and in our tests on 54 other crystals with direct gaps over 1.2 eV, it missed the refractive index measured below the gap by 3% on average."}, "notes": ["The onsets share the error of HSE06's gap. In our tests on seven magnetic oxides of Ti or V, HSE06's gap was 0.9 to 2.2 eV wider than the measured one.", "Coordinates of k are in the reciprocal axes of the conventional cell.", "The remaining notes are on the crystal's structure and ground state.", "In our tests on oxides, the gap in r²SCAN with a U missed measured ones by 0.5 eV on average, and was about as often too wide as too narrow.", "r²SCAN+U can choose the wrong magnetic order, or give one to a crystal that really has none.", "With a U, an order of the d orbitals can distort a crystal far more than it really does."], "caution": "Some of these results are doubtful; see the notes after them.", "values": {"refractive_index_at_long_wavelengths": 2.12, "electronic_permittivity": 4.5, "refractive_index_at_589_nm": 2.23, "refractive_index_at_589_nm_by_polarisation": {"at 57° from b": 2.17, "at 5° from a": 2.24, "at 46° from c": 2.3}, "birefringence_at_long_wavelengths": 0.085, "birefringence_at_589_nm": 0.128, "abbe_number": null, "onset_of_direct_absorption_at_1_per_μm_eV": 2.64, "onset_above_band_gap_eV": 0.03, "onset_of_direct_absorption_at_10_per_μm_eV": 2.83, "direct_absorption_at_589_nm_per_μm": 0, "efficiency_of_an_ideal_solar_cell_0.5_μm_thick_by_direct_absorption_percent": 9.7}, "structure": {"cell": {"a": 5.037, "b": 5.049, "c": 5.399, "alpha": 63.01, "beta": 62.3, "gamma": 60.69}, "sites": [["Sc", "1a", 0, 0, 0], ["Al", "1a", 0.5159, 0.5048, 0.4778], ["V", "1a", 0.2099, 0.1982, 0.3827], ["V", "1a", 0.718, 0.703, 0.8681], ["O", "1a", 0.1291, 0.4219, 0.6693], ["O", "1a", 0.3244, 0.9002, 0.1849], ["O", "1a", 0.4289, 0.7839, 0.6702], ["O", "1a", 0.5937, 0.3142, 0.1909], ["O", "1a", 0.7968, 0.1314, 0.6624], ["O", "1a", 0.8997, 0.5985, 0.1836]], "relaxed_in": "r²SCAN+U (U = 1 eV on V)", "starting_structure": "a calculated one from the Alexandria database"}, "ground_state": {"method": "r²SCAN+U", "program": "dft", "energy_above_hull_meV_per_atom": 51, "magnetic_order": "ferromagnetic"}, "notes_on_the_results": {"notes": ["Every transition is moved up by 1.45 eV, which makes the least direct gap 2.64 eV, as in HSE06. The band gap in HSE06 is 2.61 eV, and without phonons nothing is absorbed between the two.", "The transition across r²SCAN+U's least direct gap, at a point near k = (0.4, 0.35, 0.35), is weak: its Kane energy 2|p|²/m is 0.07 eV, as a mean over polarisations. No transition at that point up to 3.0 eV higher has a mean Kane energy of 1 eV.", "The polarisations' onsets lie close together: their spread, from where one reaches 1 per μm to where all do, is 0.02 eV.", "Up to 10 eV, the mean ε₂, smoothed, has peaks of 2.1 at 3.0 eV, 2.5 at 5.6 eV and 5.3 at 7.9 eV.", "The mean index rises by 0.1894 from 656 to 486 nm, for an Abbe number of 6.5, which doesn't count, since the crystal absorbs at or near those wavelengths.", "Sunlight (AM1.5G) offers 5.0 mA/cm² above the band gap of 2.61 eV, of which a film 500 nm thick on a mirror, with no reflection at its front, absorbs 4.6. With only the radiative loss of a perfect absorber with that gap, a film's efficiency would be 9.7%. That is as uncertain as the absorption near the edge.", "The shift exceeds the gap that it corrects, so the strength of the absorption near the edge is uncertain. Where that absorption is strong, the index is uncertain too, even at long wavelengths. In a magnet one shift for all transitions is crude, and those within an ion's own shell, which colour many such crystals, are missing.", "The remaining notes are on the crystal's structure and ground state.", "The crystal's relaxation began in space group R3 with 10 atoms in the primitive cell, and didn't keep that symmetry."]}, "run_times": {"this_property": ["HSE06 single point with band energies (10 atoms, 4×4×4 k-mesh, bands at 6 k-points, spin-polarised): 55 s on 16 vCPUs (AMD EPYC).", "r²SCAN+U single point with independent-particle optics, 2 runs (10 atoms, 448 k-points, spin-polarised): 88 s (1 k-point for the optics, 28 empty bands) and 5.3 min (41 empty bands) on 16 vCPUs (AMD EPYC).", "Together these used 2.1 vCPU-hours."]}}